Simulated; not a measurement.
{"formula": "Na3MoO4Cl", "space_group": "P4/nmm", "property": "electric field gradients and quadrupole couplings", "method": {"name": "r²SCAN", "program": "dft", "known_error": "In our tests on 74 crystals, 83 quadrupole couplings of various elements lay typically 10% from the measured ones, and within 25% four times in five, though small ones can be far off."}, "notes": ["The gradients are for atoms at rest. Vzz is the tensor's principal value of largest size. A coupling is the size of eQVzz/h, for the isotope's tabulated quadrupole moment Q (Stone, IAEA, INDC(NDS)-0833, 2021). A site's number counts its element's sites in the structure's order.", "The remaining notes are on the crystal's structure and ground state.", "In a wide-gap oxide of Ti, V, Nb, Ta, Mo or W, the gap in r²SCAN is typically 0 to 15% below the measured edge of absorption, by our tests."], "structure": {"origin_choice": 2, "cell": {"a": 7.456, "c": 5.304}, "sites": [["Na", "2c", 0.25, 0.25, 0.3566], ["Na", "4d", 0, 0, 0], ["Mo", "2b", 0.75, 0.25, 0.5], ["O", "8i", 0.25, 0.5602, 0.299], ["Cl", "2c", 0.25, 0.25, 0.8415]], "relaxed_in": "r²SCAN", "starting_structure": "a measured one from the Crystallography Open Database"}, "values": {"sites": {"Na1": {"Vzz_1e21_V_per_m2": 0.48, "asymmetry": 0.0, "isotope": "23Na", "quadrupole_coupling_size_MHz": 1.2, "highest_NQR_line_MHz": 0.602}, "Na2": {"Vzz_1e21_V_per_m2": -0.55, "asymmetry": 0.55, "isotope": "23Na", "quadrupole_coupling_size_MHz": 1.38, "highest_NQR_line_MHz": 0.723}, "Mo": {"Vzz_1e21_V_per_m2": -4.41, "asymmetry": 0.0, "isotope": "95Mo", "quadrupole_coupling_size_MHz": 2.34, "highest_NQR_line_MHz": 0.703}, "O": {"Vzz_1e21_V_per_m2": 1.73, "asymmetry": 0.68, "isotope": "17O", "quadrupole_coupling_size_MHz": 1.07, "highest_NQR_line_MHz": 0.299}, "Cl": {"Vzz_1e21_V_per_m2": -1.9, "asymmetry": 0.0, "Vzz_axis": "along c (towards a neighbouring Na)", "isotope": "35Cl", "quadrupole_coupling_size_MHz": 3.74, "highest_NQR_line_MHz": 1.87}}}, "ground_state": {"method": "r²SCAN", "program": "dft", "energy_above_hull_meV_per_atom": 1, "magnetic_order": "none"}, "notes_on_the_results": {"notes": ["By Löwdin's projections, Cl's p orbital along the axis of Vzz holds 1.93 electrons, and the two across it 1.92 each on average. These counts move charge from anions to cations, so they compare only between sites with like neighbours, and to about 0.03 electron. In our tests an imbalance of under 0.2 electron followed the gradient poorly."]}, "run_times": {"this_property": ["r²SCAN single point with electric field gradients (18 atoms, 175 k-points): 8 s on 4 vCPUs (AMD EPYC).", "r²SCAN single point (18 atoms, 175 k-points): 12 s on 4 vCPUs (AMD EPYC).", "Together these used 80 vCPU-seconds."]}}